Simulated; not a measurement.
{"formula": "Sr2CaTeO6", "space_group": "P2_1/c", "property": "surface energy and band edges", "of": {"face": "(0 0 1)", "terminations": ["2 O, with CaTe at 0.33 Å beneath it as cut", "O, with 2 Sr at 0.18 Å beneath it as cut"]}, "method": {"name": "r²SCAN on a slab, with HSE06 for the band edges that are marked so", "program": "dft", "known_error": "In our tests on ten faces, ionisation energies were on average 0.4 eV off in HSE06 and 0.8 in r²SCAN, and up to 1.1 and 1.7 too low (MgO), and seven faces' affinities 0.3 and 0.4 eV off on average, and up to 0.9 and 1.2; the surface energy is untested."}, "notes": ["The band edges are the crystal's own, and leave out the face's states in the gap, which either side may hold.", "The cut breaks 17.7 Sr–O (2.55 to 2.91 Å), 2.9 Ca–O (2.28 Å) and 2.9 Te–O (1.93 Å) bonds per nm², for the two new faces together.", "The slab's two sides differ, so its energy and stress are their means, and any pair of numbers is in the order of the terminations.", "The slab is bare and stoichiometric. A learned potential (PET-OMat) chose its cut and starting positions, from which r²SCAN relaxed it, with its middle held. A reconstruction may have been missed.", "The values leave out spin–orbit coupling.", "The remaining notes are on the crystal's structure and ground state.", "The gap in r²SCAN is typically 20 to 30% too narrow, by our tests."], "values": {"mean_surface_energy_J_per_m2": 1.23, "ionisation_energy_eV": [5.94, 4.89], "electron_affinity_eV": [1.61, 0.56], "ionisation_energy_hse06_eV": [6.66, 5.64], "electron_affinity_hse06_eV": [1.28, 0.26], "filled_surface_states_above_valence_top_eV": 0.76, "empty_surface_states_below_conduction_bottom_eV": 1.5, "mean_tensile_surface_stress_averaged_over_directions_N_per_m": 0.9, "outer_atoms_move_out_from_slab_middle_A": [{"O": {"least": -0.21, "greatest": 0.04}}, {"O": -0.01}]}, "structure": {"cell": {"a": 5.795, "b": 5.858, "c": 10.037, "beta": 125.04}, "sites": [["Sr", "4e", 0.258, 0.0362, 0.7499], ["Ca", "2a", 0, 0, 0], ["Te", "2d", 0.5, 0, 0.5], ["O", "4e", 0.1958, 0.0226, 0.2723], ["O", "4e", 0.273, 0.6927, 0.0379], ["O", "4e", 0.3551, 0.2342, 0.0435]], "relaxed_in": "r²SCAN", "starting_structure": "a measured one from the Crystallography Open Database", "slab": {"atoms": 60, "thickness_A": 24.7, "surface_cell": {"a": 5.79, "b": 5.86, "gamma": 90.0}}}, "ground_state": {"method": "r²SCAN", "program": "dft", "energy_above_hull_meV_per_atom": 0, "magnetic_order": "none"}, "run_times": {"this_property": ["The learned potential PET-OMat, first guess at the structure, which DFT may not use (20 atoms): 7 s on 4 vCPUs (Intel Xeon).", "The learned potential PET-OMat, screening and relaxations of candidate slabs, 3 runs (at most 128 atoms): from 2.3 min (1 face) to 13 min (14 faces) on 16 vCPUs (AMD EPYC), summing to 18 min.", "r²SCAN single point, 12 runs (cell with vacuum): from 16 s (40 atoms, 9 k-points) to 47 s (60 atoms, 16 k-points) on 16 vCPUs (AMD EPYC), summing to 6.6 min.", "r²SCAN single point, 7 runs: from 16 s (20 atoms, 60 k-points) to 46 s (40 atoms, 6 k-points, cell with vacuum) on 4 vCPUs (AMD EPYC), summing to 3.7 min.", "r²SCAN relaxation in a fixed cell, 10 runs (cell with vacuum): from 23 s (40 atoms, 6 k-points, 5 steps) to 52 s (60 atoms, 9 k-points, 7 steps) on 16 vCPUs (AMD EPYC), summing to 6.1 min.", "r²SCAN single point with band energies, 5 runs (60 atoms, cell with vacuum): from 80 s (12 k-points, bands at 22 k-points) to 2.6 min (16 k-points, bands at 38 k-points) on 16 vCPUs (AMD EPYC), summing to 9.3 min.", "r²SCAN single point with band energies, 2 runs (20 atoms, 24 k-points, bands at 1 k-point): 11 to 12 s each on 4 vCPUs (AMD EPYC).", "HSE06 single point with band energies (20 atoms, 24 k-points, bands at 3 k-points): 24 s on 16 vCPUs (AMD EPYC).", "HSE06 single point, 5 runs (40 atoms, cell with vacuum): from 12 min to 14 min (both of those: 6 k-points) on 16 vCPUs (AMD EPYC), summing to 62 min.", "Together these used 28 vCPU-hours.", "These runs were for 5 cuts of its faces together."]}}